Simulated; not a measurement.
{"formula": "CeCu2In", "space_group": "Fm-3m", "property": "shifts of the vibrations at Γ with pressure", "method": {"name": "harmonic modes at Γ, from force constants by displacements in r²SCAN, in cells with 2% less and more volume, with the shape and atoms relaxed, in the same magnetic order", "program": "The DFT code, with our own scripts for the modes and their slopes", "known_error": "In our only test on a metal, Sb, the slope was nearly twice the measured one, while in 14 insulators without moments, half of 62 measured slopes, all under 10 cm⁻¹ per GPa, were met within 0.4."}, "notes": ["A Grüneisen parameter is −d ln ν/d ln V, and a slope is that times the frequency over the bulk modulus, both at zero pressure and 0 K.", "In our tests, two codes' Grüneisen parameters differed by up to 0.15 for lines above 170 cm⁻¹, and mostly by up to 0.4 for those from 90 to 150, and none under 90 was compared. For a line near 90 cm⁻¹ that pressure softens fast, they were −5.9 and −4.4.", "In our tests on 20 non-magnetic metals in r²SCAN, 1.5 times the k-points along each axis changed the highest line's Grüneisen parameter by 3% or less in 18, and by 10 and 14% in the other two.", "The k-points can move a metal's low modes far: in our tests a denser mesh raised one by half in one metal, and made a large imaginary one real in another.", "The remaining notes are on the crystal's structure and ground state.", "r²SCAN leaves the 4f electron of trivalent Ce at the Fermi level, which can make an insulator a metal. A partly filled 4f shell has several states in r²SCAN, and a calculation can end in one that is up to 0.1 eV per atom above the lowest.", "r²SCAN can give a metal moments that are too large, or that the real one lacks, and can choose the wrong order."], "caution": "Some of these results are doubtful; see the notes after them.", "structure": {"cell": {"a": 6.743}, "sites": [["Ce", "4a", 0, 0, 0], ["Cu", "8c", 0.25, 0.25, 0.25], ["In", "4b", 0.5, 0.5, 0.5]], "relaxed_in": "r²SCAN", "starting_structure": "a measured one from the Crystallography Open Database"}, "values": {"highest_mode_slope_cm-1_per_GPa": 3.0, "highest_mode_gruneisen_parameter": 1.5, "least_gruneisen_parameter_of_modes_from_50_cm-1": 1.5, "modes": [{"frequency_cm-1": 94, "symmetry": "T2g", "allowed_in": "Raman", "gruneisen_parameter": 2.7, "slope_cm-1_per_GPa": 3.2, "kinetic_energy_and_motion": "Cu 100%"}, {"frequency_cm-1": 118, "symmetry": "T1u", "allowed_in": "infrared", "gruneisen_parameter": 2.4, "slope_cm-1_per_GPa": 3.6, "kinetic_energy_and_motion": "In 62%, Cu 36%"}, {"frequency_cm-1": 157, "symmetry": "T1u", "allowed_in": "infrared", "gruneisen_parameter": 1.5, "slope_cm-1_per_GPa": 3.0, "kinetic_energy_and_motion": "Ce 61%, Cu 30%"}], "bulk_modulus_GPa": 80}, "measured": ["Measured: bulk modulus 97 GPa (295 K, powder X-ray diffraction under pressure)."], "ground_state": {"method": "r²SCAN", "program": "dft", "energy_above_hull_meV_per_atom": 32, "magnetic_order": "ferromagnetic", "kind_of_order_is_decided_in_this_method": false}, "notes_on_the_results": {"notes": ["If it's really a metal, free electrons largely hide the infrared lines.", "A separate calculation of its harmonic spectrum, by frozen waves, found no imaginary mode at its own wavevectors.", "The remaining notes are on the crystal's structure and ground state.", "The magnetic order is undecided, since the lowest states are too close to rank with confidence."]}, "run_times": {"this_property": ["r²SCAN relaxation in a fixed cell, 3 runs (4 atoms, 14×14×14 k-mesh, spin-polarised, 1 step): 32 to 39 s each on 16 vCPUs (AMD EPYC), summing to 1.7 min.", "r²SCAN finite-difference Γ-point phonons with their ground state, 3 runs (4 atoms, 14×14×14 k-mesh, spin-polarised): 79 to 96 s each on 16 vCPUs (Intel Xeon), summing to 4.4 min.", "Together these used 98 vCPU-minutes."]}}